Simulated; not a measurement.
{"formula": "C12H16BrFN2Pd", "space_group": "P-1", "property": "relaxed structure and formation energy", "method": {"name": "r²SCAN+rVV10", "program": "dft", "known_error": "On molecular and organic crystals with hydrogen in our tests, none with a Hubbard U, it put 14 formation energies 0.1 eV per atom below their measured enthalpies, and made volumes 5% too small, on average. Its competing phases and elements may have used any of our builds. Put on one zero, their energies agreed within 0.13 meV per atom in nine of ten, but about one magnetic run in fifty ended in another state."}, "notes": ["The hull is built from a list of measured and predicted phases of these elements, in the same method. Most of those were relaxed by a learned potential and then loosely by DFT, which in a few left the potential's cell as it was.", "In our tests the cohesive energies of 22 transition metals missed by 0.4 eV per atom on average, and a compound carries its elements' errors in proportion.", "The formation energy leaves out zero-point energy, which matters with so much hydrogen, and in our tests those of compounds rich in N–H bonds lay 0.06 to 0.19 eV per atom below their measured enthalpies.", "The cohesive energy is relative to free atoms, and not to free molecules.", "An organic compound can lie far above the hull and still keep, since its bonds change only over high barriers.", "The groups are judged by their atoms' distances, and leave out bonds to metals.", "A label such as N1 counts that element's sites, in the structure's order.", "Our list of phases has no other structure of this formula, so none was compared.", "In a crystal of molecules, the gap in r²SCAN+rVV10 was typically 35 to 45% narrower than by G₀W₀ in our tests."], "structure": {"cell": {"a": 5.184, "b": 9.992, "c": 13.522, "alpha": 81.05, "beta": 81.4, "gamma": 75.94}, "sites": [["N", "2i", 0.1506, 0.3491, 0.3414], ["N", "2i", 0.2749, 0.3346, 0.9558], ["H", "2i", 0.0729, 0.7295, 0.4772], ["H", "2i", 0.0477, 0.1193, 0.4611], ["H", "2i", 0.093, 0.0732, 0.2178], ["H", "2i", 0.1272, 0.3545, 0.0145], ["H", "2i", 0.1968, 0.9483, 0.906], ["H", "2i", 0.2085, 0.1449, 0.5616], ["H", "2i", 0.2567, 0.6325, 0.3024], ["H", "2i", 0.2155, 0.4528, 0.5], ["H", "2i", 0.2906, 0.1234, 0.0159], ["H", "2i", 0.3279, 0.7845, 0.6722], ["H", "2i", 0.3657, 0.8975, 0.558], ["H", "2i", 0.4402, 0.3579, 0.9753], ["H", "2i", 0.4671, 0.0947, 0.3387], ["H", "2i", 0.4665, 0.8482, 0.0868], ["H", "2i", 0.4756, 0.5752, 0.5796], ["H", "2i", 0.4867, 0.3192, 0.5382], ["Pd", "2i", 0.1211, 0.4631, 0.8331], ["C", "2i", 0.0195, 0.291, 0.8108], ["C", "2i", 0.0467, 0.4228, 0.2764], ["C", "2i", 0.0619, 0.9724, 0.2089], ["C", "2i", 0.1012, 0.0411, 0.8602], ["C", "2i", 0.1062, 0.1965, 0.4965], ["C", "2i", 0.151, 0.7218, 0.2564], ["C", "2i", 0.1429, 0.1704, 0.8707], ["C", "2i", 0.1855, 0.8526, 0.2648], ["C", "2i", 0.295, 0.27, 0.4227], ["C", "2i", 0.3234, 0.1857, 0.9429], ["C", "2i", 0.3866, 0.374, 0.4733], ["C", "2i", 0.467, 0.8358, 0.6207], ["Br", "2i", 0.2905, 0.6615, 0.8781], ["F", "2i", 0.3482, 0.8635, 0.3321]], "relaxed_in": "r²SCAN+rVV10", "before_relaxation": {"source": "a measured one from the Crystallography Open Database", "space_group": "P-1", "cell": {"a": 5.358, "b": 10.081, "c": 13.605, "alpha": 80.82, "beta": 82.46, "gamma": 76.75}, "sites": [["N", "2i", 0.1485, 0.3521, 0.3374], ["N", "2i", 0.2772, 0.335, 0.9573], ["H", "2i", 0.0327, 0.7307, 0.4854], ["H", "2i", 0.0493, 0.1367, 0.4572], ["H", "2i", 0.0777, 0.0544, 0.216], ["H", "2i", 0.169, 0.345, 0.006], ["H", "2i", 0.1917, 0.9666, 0.8998], ["H", "2i", 0.204, 0.1483, 0.5474], ["H", "2i", 0.227, 0.6408, 0.2937], ["H", "2i", 0.2534, 0.4386, 0.4906], ["H", "2i", 0.3016, 0.1303, 0.0068], ["H", "2i", 0.3775, 0.7855, 0.6767], ["H", "2i", 0.3854, 0.8884, 0.5744], ["H", "2i", 0.412, 0.353, 0.969], ["H", "2i", 0.4416, 0.1051, 0.3399], ["H", "2i", 0.4887, 0.8414, 0.0853], ["H", "2i", 0.4901, 0.5846, 0.585], ["H", "2i", 0.4959, 0.3196, 0.5204], ["Pd", "2i", 0.1236, 0.4639, 0.8373], ["C", "2i", 0.0288, 0.2933, 0.8124], ["C", "2i", 0.046, 0.4226, 0.2728], ["C", "2i", 0.052, 0.9669, 0.2078], ["C", "2i", 0.1085, 0.0464, 0.8598], ["C", "2i", 0.1129, 0.1999, 0.4906], ["C", "2i", 0.1384, 0.7198, 0.2544], ["C", "2i", 0.151, 0.1736, 0.8706], ["C", "2i", 0.1733, 0.8487, 0.2628], ["C", "2i", 0.2943, 0.2697, 0.4177], ["C", "2i", 0.3301, 0.1883, 0.9422], ["C", "2i", 0.3975, 0.3696, 0.4651], ["C", "2i", 0.4875, 0.8339, 0.6273], ["Br", "2i", 0.2742, 0.6629, 0.8823], ["F", "2i", 0.335, 0.8588, 0.3299]]}}, "values": {"formation_energy_eV_per_atom": -0.149, "energy_above_hull_meV_per_atom": 213, "cohesive_energy_eV_per_atom": 4.58, "band_gap_eV": 3.39, "gap_is_direct": false, "least_direct_gap_eV": 3.43, "density_g_per_cm3": 1.96, "volume_Å3_per_atom": 10.1, "magnetic_order": "none", "covalent_groups_of_non_metals_per_formula_unit": {"C5H9N": 1, "C7H7FN": 1}, "dimensions_of_bonding": 0, "is_polar": false, "nearest_neighbours_Å": {"N–H": 1.02, "H–C": 1.08, "N–C": 1.16, "C–F": 1.36, "C–C": 1.38, "Pd–C": 1.9, "H–Br": 2.44}, "neighbours": {"N1": "2 C at 1.16 and 1.44 Å (173° apart)", "N2": "2 H at 1.02 and 1.03 Å (106° apart), 1 C at 1.48 Å and 1 Pd at 2.07 Å (C–N–Pd 112°)", "H1, H2, H3, H5, H6, H7, H8, H9, H10, H11, H13, H14, H15 and H16": "1 C at 1.08 to 1.10 Å", "H4": "1 N at 1.03 Å, facing 1 Br at 2.44 Å (N–H···Br 157°)", "H12": "1 N at 1.02 Å, facing 1 Br at 2.55 Å (N–H···Br 143°)", "Pd": "2 C at 1.90 and 1.99 Å, 1 N at 2.07 Å and 1 Br at 2.54 Å [PdC₂NBr square, angles 82 to 95°]", "C1": "2 C at 1.40 and 1.41 Å (119° apart) and 1 Pd at 1.99 Å", "C2": "1 N at 1.16 Å and 1 Pd at 1.90 Å (N–C–Pd 178°)", "C3, C4 and C6": "1 H at 1.08 to 1.09 Å and 2 C at 1.38 to 1.40 Å (C–C–C 118 to 121°)", "C5, C11 and C12": "3 H at 1.09 Å and 1 C at 1.52 to 1.53 Å", "C7": "3 C (1 at 1.39, 1 at 1.41 and 1 at 1.50 Å)", "C8": "1 F at 1.36 Å and 2 C at 1.38 and 1.39 Å", "C9": "1 N at 1.44 Å and 3 C (1 at 1.52 and 2 at 1.53 Å)", "C10": "2 H at 1.09 and 1.10 Å (108° apart), 1 N at 1.48 Å and 1 C at 1.50 Å (N–C–C 109°)", "Br": "1 H at 2.44 Å (bonded to another atom) and 1 Pd at 2.54 Å", "F": "1 C at 1.36 Å"}, "lowest_mixture_of_other_formulas": [{"formula": "CH4", "space_group": "I-43m", "share_of_atoms": 0.303, "formation_energy_eV_per_atom": -0.258, "structure_is_from": "the Materials Project"}, {"formula": "C", "share_of_atoms": 0.303}, {"formula": "NH4Br", "space_group": "P-43m", "share_of_atoms": 0.182, "formation_energy_eV_per_atom": -0.6, "structure_is_from": "the Materials Project"}, {"formula": "NH4F", "space_group": "P-43m", "share_of_atoms": 0.182, "formation_energy_eV_per_atom": -0.962, "structure_is_from": "our own calculations"}, {"formula": "Pd", "share_of_atoms": 0.03}], "energy_above_that_mixture_meV_per_atom": 213}, "measured": ["Measured at 173 K: a = 5.358 Å, b = 10.081 Å, c = 13.605 Å, α = 80.82°, β = 82.46° and γ = 76.75° (Vicente et al., Organometallics, 2002; COD 4076976). The relaxed volume is 5.1% smaller. In the measured cell, the relaxed fractional coordinates put every atom but H within 0.15 Å of its measured place, and every H within 0.29 Å. A measured place of H is often rough, above all where it was found with X-rays, which hardly see H and put it too near the atom that it is bonded to."], "notes_on_the_results": {"notes": ["DFT reaches this structure both by itself and after a learned potential has taken the relaxation's first steps. No distortion of lower symmetry was looked for, except any that an order of spins or orbitals brings, so the crystal may be unstable against one.", "Its volume ends 5% smaller than in the measured structure from which it began. The calculation leaves out thermal and zero-point expansion.", "The strongest bonds, judged by their lengths, form separate PdC₁₂N₂H₁₆BrF groups, and the shortest contact between those is H–H at 2.20 Å. Between atoms other than H it is C–F at 3.15 Å.", "The formation energy is relative to N₂ molecules, H₂ molecules, fcc Pd (ferromagnetic in r²SCAN+rVV10, unlike the real metal; the moments lower that metal by about 10 meV per Pd atom), graphite, solid Br₂ and F₂ molecules.", "The NH₄F in the mixture lies 11 meV per atom below a measured form, which is in space group P6_3mc (COD 2107259).", "No moments survive from a start with parallel spins.", "The band gap is indirect, from the zone-boundary point k = (0, 0.5, 0.5) to the zone-boundary point k = (0, 0, 0.5). The least direct gap lies at the zone-boundary point k = (0, 0, 0.5). Here k is in the reciprocal axes of the conventional cell."]}, "run_times": {"relaxation_and_ground_state": ["The learned potential PET-MAD, first guess at the structure, which DFT may not use (66 atoms): 53 s on 4 vCPUs (AMD EPYC).", "r²SCAN+rVV10 single point, 2 runs (66 atoms, 16 k-points, spin-polarised): 10 to 30 s each on 16 vCPUs.", "r²SCAN+rVV10 relaxation, 4 runs (66 atoms): from 21 s (16 k-points, 2 steps) to 82 s (16 k-points, 20 steps) on 16 vCPUs (Intel Xeon), summing to 3.2 min.", "r²SCAN+rVV10 single point with band energies, 2 runs (66 atoms, 16 k-points): 34 s (bands at 45 k-points) and 42 s (bands at 80 k-points) on 16 vCPUs (Intel Xeon).", "Together these used 86 vCPU-minutes."]}}